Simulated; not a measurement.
{"formula": "C15H13IN2OS", "space_group": "P-1", "property": "spin–orbit splittings at the band edges", "method": {"name": "r²SCAN with spin–orbit coupling", "program": "dft", "known_error": "In our tests on 11 semiconductors with no atom heavier than tellurium, r²SCAN's split-off energies were typically 5% under the measured ones (in Carrier and Wei, arXiv:cond-mat/0403409), while its gaps are usually too narrow, and its spin splittings have had only one test against measurement (Sakano et al., arXiv:1205.3005)."}, "notes": ["The bands, and so the gap, were made self-consistent with spin–orbit coupling, with no atom moved.", "The crystal has an inversion, which with time reversal keeps every level twofold, so no band's spins are split.", "Coordinates of k are in the reciprocal axes of the conventional cell.", "The remaining notes are on the crystal's structure and ground state.", "In a crystal of molecules, the gap in r²SCAN+rVV10 was typically 35 to 45% narrower than by G₀W₀ in our tests."], "values": {"r²SCAN_gap_without_the_coupling_eV": 2.38, "r²SCAN_gap_with_the_coupling_eV": 2.35, "valence_top_at": "Γ", "conduction_bottom_at": "zone-boundary point k = (0.5, 0.5, 0.5)", "valence_spin_splitting_meV": 0, "valence_spin_splitting_coefficient_α_eV_Å": 0, "conduction_spin_splitting_meV": 0, "conduction_spin_splitting_coefficient_α_eV_Å": 0}, "structure": {"cell": {"a": 6.394, "b": 9.874, "c": 11.503, "alpha": 79.1, "beta": 89.07, "gamma": 90.51}, "sites": [["C", "2i", 0.0139, 0.1232, 0.3306], ["C", "2i", 0.0177, 0.6183, 0.8102], ["C", "2i", 0.036, 0.7822, 0.2086], ["C", "2i", 0.0518, 0.6493, 0.4079], ["C", "2i", 0.1392, 0.2988, 0.5641], ["C", "2i", 0.1375, 0.6862, 0.2935], ["C", "2i", 0.1519, 0.2999, 0.1743], ["C", "2i", 0.1549, 0.1672, 0.7606], ["C", "2i", 0.1676, 0.1701, 0.2454], ["C", "2i", 0.1594, 0.7974, 0.6529], ["C", "2i", 0.1733, 0.6653, 0.7246], ["C", "2i", 0.2468, 0.2079, 0.649], ["C", "2i", 0.3246, 0.8578, 0.5637], ["C", "2i", 0.3501, 0.574, 0.7085], ["C", "2i", 0.4136, 0.5973, 0.1731], ["H", "2i", 0.0242, 0.0203, 0.3836], ["H", "2i", 0.0267, 0.5157, 0.8641], ["H", "2i", 0.1039, 0.8156, 0.1214], ["H", "2i", 0.1376, 0.5804, 0.4745], ["H", "2i", 0.2066, 0.3298, 0.4759], ["H", "2i", 0.27, 0.3365, 0.1066], ["H", "2i", 0.2979, 0.1043, 0.2329], ["H", "2i", 0.3079, 0.9694, 0.5414], ["H", "2i", 0.3099, 0.8167, 0.4824], ["H", "2i", 0.3658, 0.5152, 0.8897], ["H", "2i", 0.3975, 0.1686, 0.6283], ["H", "2i", 0.3908, 0.5634, 0.3481], ["H", "2i", 0.4821, 0.8341, 0.596], ["O", "2i", 0.4305, 0.5708, 0.611], ["N", "2i", 0.3256, 0.6212, 0.2739], ["N", "2i", 0.4178, 0.4916, 0.8116], ["S", "2i", 0.3388, 0.6606, 0.035], ["I", "2i", 0.3043, 0.0203, 0.8867]], "relaxed_in": "r²SCAN+rVV10", "starting_structure": "a measured one from the Crystallography Open Database"}, "ground_state": {"method": "r²SCAN+rVV10", "program": "dft", "energy_above_hull_meV_per_atom": 216, "magnetic_order": "none"}, "notes_on_the_results": {"notes": ["Without the coupling, neither edge is a threefold level that lies clear of the other bands, so no split-off energy is given.", "The remaining notes are on the crystal's structure and ground state.", "Its volume ends 6% smaller than in the measured structure from which it began. The calculation leaves out thermal and zero-point expansion."]}, "run_times": {"this_property": ["r²SCAN single point, 2 runs (66 atoms): 18 s (18 k-points) and 47 s (60 k-points) on 16 vCPUs (Intel Xeon).", "r²SCAN single point with band energies, 2 runs (66 atoms, 18 k-points): 17 s (bands at 36 k-points) and 33 s (bands at 95 k-points) on 16 vCPUs (AMD EPYC).", "r²SCAN+SOC single point with band energies (66 atoms, 18 k-points, with a search for the band edges over many further k-points): 27 s on 16 vCPUs (AMD EPYC).", "Together these used 38 vCPU-minutes."]}}